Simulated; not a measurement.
{"formula": "Pb3CdI2Cl6", "space_group": "C2/m", "property": "electric field gradients and quadrupole couplings", "method": {"name": "r²SCAN+rVV10", "program": "dft", "known_error": "In our tests on 74 crystals, 83 quadrupole couplings of various elements lay typically 10% from the measured ones, and within 25% four times in five, though small ones can be far off."}, "notes": ["The gradients are for atoms at rest. Vzz is the tensor's principal value of largest size. A coupling is the size of eQVzz/h, for the isotope's tabulated quadrupole moment Q (Stone, IAEA, INDC(NDS)-0833, 2021). A site's number counts its element's sites in the structure's order.", "Spin–orbit coupling is left out, which can move the gradients at and beside Pb and I. In our tests it moved some heavy elements' by next to nothing, and Bi's in Bi₂Se₃ by over half.", "We haven't compared a gradient at Pb1 and Pb2 with measurement, so the known error doesn't cover it.", "The remaining notes are on the crystal's structure and ground state.", "Without spin–orbit coupling, the gap in r²SCAN+rVV10 of a halide of Tl or Pb is typically about 10% too narrow.", "With spin–orbit coupling a gap in r²SCAN+rVV10 is usually too narrow, so it needn't be nearer the real one than the gap without."], "caution": "Some of these results are doubtful; see the notes after them.", "structure": {"cell": {"a": 14.697, "b": 8.111, "c": 6.679, "beta": 95.06}, "sites": [["Pb", "2a", 0, 0, 0], ["Pb", "4f", 0.25, 0.25, 0.5], ["Cd", "2d", 0, 0.5, 0.5], ["I", "4i", 0.1948, 0, 0.8341], ["Cl", "4i", 0.3453, 0, 0.2887], ["Cl", "8j", 0.0696, 0.2579, 0.2795]], "relaxed_in": "r²SCAN+rVV10", "starting_structure": "a calculated one from the Alexandria database"}, "values": {"sites": {"Pb1": {"Vzz_1e21_V_per_m2": -19.3, "asymmetry": 0.07}, "Pb2": {"Vzz_1e21_V_per_m2": -17.6, "asymmetry": 0.85}, "Cd": {"Vzz_1e21_V_per_m2": -5.62, "asymmetry": 0.42}, "I": {"Vzz_1e21_V_per_m2": 24.4, "asymmetry": 0.57, "isotope": "127I", "quadrupole_coupling_size_MHz": 406, "highest_NQR_line_MHz": 115}, "Cl1": {"Vzz_1e21_V_per_m2": 5.71, "asymmetry": 0.19, "Vzz_axis": "at 27° to its shortest bond (to Cd)", "isotope": "35Cl", "quadrupole_coupling_size_MHz": 11.3, "highest_NQR_line_MHz": 5.68}, "Cl2": {"Vzz_1e21_V_per_m2": -9.19, "asymmetry": 0.47, "Vzz_axis": "at 83° to its shortest bond (to Cd)", "isotope": "35Cl", "quadrupole_coupling_size_MHz": 18.1, "highest_NQR_line_MHz": 9.4}}}, "ground_state": {"method": "r²SCAN+rVV10", "program": "dft", "energy_above_hull_meV_per_atom": 90, "magnetic_order": "none"}, "notes_on_the_results": {"notes": ["By Löwdin's projections, Cl1's p orbital along the axis of Vzz holds 1.80 electrons, and the two across it 1.85 each on average; Cl2's p orbital along the axis of Vzz holds 1.96 electrons, and the two across it 1.80 each on average. These counts move charge from anions to cations, so they compare only between sites with like neighbours, and to about 0.03 electron. In our tests an imbalance of under 0.2 electron followed the gradient poorly.", "Where the asymmetry is near 1, Vzz's sign and axis say little."]}, "run_times": {"this_property": ["r²SCAN+rVV10 single point with electric field gradients (12 atoms, 96 k-points): 15 s on 16 vCPUs (Intel Xeon).", "r²SCAN+rVV10 single point (12 atoms, 96 k-points): 18 s on 16 vCPUs (Intel Xeon).", "Together these used 8.8 vCPU-minutes."]}}